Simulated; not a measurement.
{"subject": "A step of wet etching: the Si–H bond of SiH(SiH₃)₂–H, attacked in water by HO₂⁻, as an oxidant, with 3 further water molecules", "context": "The cluster is a free molecule that stands for one site of silicon, with no lattice to hold it. The etchant is met in the SC-1 clean. Clusters and etchants are crossed systematically, so this needn't be a workable etch, and one step's rate isn't a film's etch rate.", "cluster_smiles": "[SiH3][SiH:1]([SiH3])[H:2]", "etchant_smiles": "[O-:3][OH:4]", "numbered_atoms": "1 is the centre, 2 leaves it, and 3 or an atom like it attacks, and parts from 4. Protons on N, O, S and halogens are free to move, so the names are of the starting forms.", "total_charge": -1, "method": {"search": "A learned potential (OrbMol-v2), with a correction for the solvent that we fitted to DFT, searched at random for the complexes, intermediates and saddles, with protons passing directly or by way of the other molecules. It kept only paths on which the named etchant breaks the named bond, though a water may bind the centre too, and which leave the cluster's other bonds whole. So an attack by another of the molecules, on another bond or on a capping group may be faster. Most of that search ran on a quicker network that we taught to copy the potential, which then refined the lowest. All structures are closed shells, so no path by way of radicals, or of the solid's own electrons and holes, was searched.", "structures_and_vibrations": "B3LYP-D4 in PySCF, in a C-PCM continuum of water with SMD's radii (but at least 2 Å for metals), then converged the lowest candidates, followed each saddle downhill to both its ends by relaxations in short steps, and gave the vibrations, by differences of its forces. Its basis is def2-SVP on H to F, and def2-TZVP on heavier atoms without the main groups' f functions, with diffuse functions on N, chalcogens and halogens. Every structure, vibration and energy here is from DFT or beyond. ", "energies": "Final energies are single points by PySCF, in the def2-TZVPD basis with density fitting, in SMD's continuum of water at 25 °C, with SMD18's radii for Br and I and at least 2 Å for each metal. Elements past Kr have def2's scalar-relativistic core potentials, and there is no other relativity, no spin–orbit coupling and no counterpoise correction. The second continuum is C-PCM, with 1.2 times the van der Waals radii (1.32 Å for H, and at least 2.4 Å for metals) and no surface tensions. The values in a vacuum are on the same structures. There most ions with two or more negative charges don't bind their last electrons, which only the basis holds in. CCSD(T) is a composite estimate of its basis limit in a vacuum, with ωB97M-V's solvation energy added: Hartree–Fock in quadruple zeta, MP2's correlation extrapolated from triple and quadruple zeta (both by PySCF), and Psi4's DLPNO-CCSD(T) less its local MP2 in triple zeta, with its normal cut-offs, but for a tight one on pairs and looser ones on triples. The bases are jun-cc-pV(n+d)Z for H, B to F and Al to Cl, cc-pwCVnZ for the d block, and aug-cc-pwCVnZ less its highest diffuse shell for the heavier p block, with core potentials from Cu on. The d block's outer cores and the heavier p block's d shells are correlated, and other cores are frozen. On 14 small reactions of ours, the local approximation was 0.014 eV (0.6% of their mean size) from canonical CCSD(T) on average, and at most 0.04 eV (3%), and bound every complex a little too weakly.", "charges_and_bond_orders": "Charges, Wiberg's bond orders (both in intrinsic atomic orbitals) and frontier levels are ωB97M-V's in SMD. Atoms are numbered by their lines in that point's own structure, and angles are in degrees.", "free_energies": "A free energy adds to each method's energy the zero-point and thermal terms of a rigid rotor and harmonic oscillator, with Grimme's free-rotor entropy for soft modes, at 1 mol/L. Each state is the lowest arrangement that was found for it, with no symmetry number or entropy of conformers, so values are for one bond. Changes of conformer and of hydrogen bonds, the moves of protons away from an intermediate's centre or within the reactants' and products' complexes, and a metal's uptake of water are all taken to be fast.", "barriers_and_rates": "The barrier is the largest rise in free energy along the path, from the separate reactants, their complex, or any intermediate that is reached before that rise's top. B3LYP-D4, with estimated thermal terms, judges which minima off the path are so reached. But where such a minimum seemed deep enough to raise the barrier, and its way in lay within about 30 kJ/mol of that top, ωB97M-V at 25 °C settles it for all methods. Every method's barrier is along the path that is lowest by ωB97M-V, which needn't be its own lowest. Rates are Eyring's, with no tunnelling or recrossing. The continuum is that of pure water at 25 °C at every temperature, which is a rough stand-in for a hot or concentrated bath, and its own entropy is counted in the energy. Bringing molecules together costs a gas's entropy here, so a barrier from the separate reactants probably grows too fast with temperature, by roughly 15 kJ/mol in 100 K, and these rates give no reliable activation energy."}, "known_errors": "These calculations missed their check against measurements, in every method. On 31 measured rates of molecules in water, ωB97M-V's barriers are 13 kJ/mol (17%) off on average, which is over a hundredfold in rate. It orders 49 of 53 clearly different pairs of molecules' rates rightly, but its differences are about as far off as the measured ones are large. Against 19 etch rates of Si, Ge and their compounds, each taken as one site's barrier, it's 27 kJ/mol (30%) off, and orders only 16 of 21 clear pairs rightly, so it doesn't predict selectivities. Its 22 activation energies are 30 kJ/mol (51%) too low on average. No molecule tested an oxidation, fluoride's attack on Si, or any bond of Si or Ge but Si–O, and nothing tested HfO₂, ZrO₂, a low-k film or any III–V compound but AlN. For Si–Si and Si–H bonds, ωB97M-V's barriers are 4 kJ/mol (5%) off on average against five etch rates of silicon, in baths with no oxidant. In our oxidations by peroxides, ωB97M-V is on average 14 kJ/mol (about 12% of the barrier) above CCSD(T) at 100 highest saddles whose O–O is over 1.7 Å, by up to 49, but on average level with it at 292 shorter ones. So a barrier with a long O–O is probably too high, and its choice between two mechanisms with unlike O–O lengths is unreliable. The products' complex is the lowest oxidised form that was found, which may lie further steps beyond the last saddle. In our own tests, three new searches in place of the one, with an earlier and less thorough way of following them up, moved 102 barriers by 4 kJ/mol (6%) on average, 13 of them by over 10, and by at most 26. Converging and vibrating the structures again in a triple-zeta basis on every atom moved 21 smaller cases' barriers by 1.2 kJ/mol (1.4%) on average, and by at most 4. The forces leave out the grid's response. Adding it, on a finer grid, moved 34 structures' free energies by 0.3 kJ/mol on average (0.4% of a typical barrier), and by at most 3.", "separate_reactants": {"about": "The zero of every level is the cluster alone at 1 mol/L, and the etchant together with its waters at 1 mol/L, each in the continuum. The etchant's waters are arranged as in a further search, for forms with fewer hydrogen bonds, whose softer vibrations lower the free energy. ", "cluster": {"centre": "Si2", "centre's_charge": 0.2, "centre's_neighbours": [{"atoms": "Si2–H7", "group": "H, which leaves", "length_ang": 1.489, "bond_order": 0.96, "charge": -0.11}, {"atoms": "Si2–Si1", "group": "SiH₃", "length_ang": 2.347, "bond_order": 1.01, "charge": 0.4, "angle_from_the_leaving_atom": 110}, {"atoms": "Si2–Si3", "group": "SiH₃", "length_ang": 2.348, "bond_order": 1.01, "charge": 0.4, "angle_from_the_leaving_atom": 110}, {"atoms": "Si2–H8", "group": "H", "length_ang": 1.489, "bond_order": 0.96, "charge": -0.11, "angle_from_the_leaving_atom": 108}], "highest_filled_eV": -9.796, "lowest_empty_eV": 1.121}, "etchant_with_its_waters": {"molecules": "HO₂⁻ + 3 H₂O", "highest_filled_eV": -8.871, "imaginary_modes_counted_as_real_per_cm": ["54i"]}}, "mechanism": "oxidation in several steps", "lowest_path_found": [{"point": "the reactants' complex", "molecules": "Si₃H₈ + HO₂⁻ + 3 H₂O", "free_energy_at_25_C_kJ_per_mol": {"ωB97M-V": 38.9, "PBE0-D3(BJ)": 42.7, "r²SCAN-D4": 38.4, "LC-ωPBE-D3(BJ)": 44.9, "CCSD(T)": 44.6, "ωB97M-V in C-PCM": 37.2}, "energy_without_thermal_terms_by_ωB97M-V_kJ_per_mol": -29.5, "centre": "Si2", "centre's_charge": 0.22, "centre's_neighbours": [{"atoms": "Si2–H4", "group": "H, which leaves", "length_ang": 1.498, "bond_order": 0.93, "charge": -0.15}, {"atoms": "Si2–Si1", "group": "SiH₃", "length_ang": 2.341, "bond_order": 1.0, "charge": 0.4, "angle_from_the_leaving_atom": 109}, {"atoms": "Si2–Si3", "group": "SiH₃", "length_ang": 2.338, "bond_order": 1.0, "charge": 0.41, "angle_from_the_leaving_atom": 109}, {"atoms": "Si2–H13", "group": "H", "length_ang": 1.485, "bond_order": 0.96, "charge": -0.12, "angle_from_the_leaving_atom": 105}]}, {"point": "saddle 1", "what": "Between the two ends of its descents, Si2–O5 forms.", "unstable_mode_per_cm": "70i", "that_mode_mostly_changes": ["Si2–O5"], "free_energy_at_25_C_kJ_per_mol": {"ωB97M-V": 42.9, "PBE0-D3(BJ)": 47.7, "r²SCAN-D4": 42.2, "LC-ωPBE-D3(BJ)": 51.7, "CCSD(T)": 49.3, "ωB97M-V in C-PCM": 36.8}, "energy_without_thermal_terms_by_ωB97M-V_kJ_per_mol": -27.5, "centre": "Si2", "centre's_charge": 0.3, "centre's_neighbours": [{"atoms": "Si2–H4", "group": "H, which leaves", "length_ang": 1.535, "bond_order": 0.83, "charge": -0.23}, {"atoms": "Si2–Si1", "group": "SiH₃", "length_ang": 2.348, "bond_order": 0.97, "charge": 0.37, "angle_from_the_leaving_atom": 96}, {"atoms": "Si2–Si3", "group": "SiH₃", "length_ang": 2.345, "bond_order": 0.99, "charge": 0.38, "angle_from_the_leaving_atom": 99}, {"atoms": "Si2–O5", "group": "O(O)", "length_ang": 2.194, "bond_order": 0.2, "charge": -0.53, "hydrogen_bonds_accepted": 2, "angle_from_the_leaving_atom": 175}, {"atoms": "Si2–H13", "group": "H", "length_ang": 1.496, "bond_order": 0.92, "charge": -0.15, "angle_from_the_leaving_atom": 97}]}, {"point": "intermediate 1", "what": "an adduct", "molecules": "Si₃H₉O₂⁻ + 3 H₂O", "free_energy_at_25_C_kJ_per_mol": {"ωB97M-V": 33.1, "PBE0-D3(BJ)": 38.0, "r²SCAN-D4": 32.2, "LC-ωPBE-D3(BJ)": 43.4, "CCSD(T)": 39.0, "ωB97M-V in C-PCM": 26.2}, "energy_without_thermal_terms_by_ωB97M-V_kJ_per_mol": -34.9, "centre": "Si2", "centre's_charge": 0.36, "centre's_neighbours": [{"atoms": "Si2–H4", "group": "H, which leaves", "length_ang": 1.563, "bond_order": 0.77, "charge": -0.26}, {"atoms": "Si2–Si1", "group": "SiH₃", "length_ang": 2.357, "bond_order": 0.95, "charge": 0.34, "angle_from_the_leaving_atom": 90}, {"atoms": "Si2–Si3", "group": "SiH₃", "length_ang": 2.345, "bond_order": 0.98, "charge": 0.35, "angle_from_the_leaving_atom": 91}, {"atoms": "Si2–O5", "group": "O(O)", "length_ang": 1.988, "bond_order": 0.3, "charge": -0.53, "hydrogen_bonds_accepted": 2, "angle_from_the_leaving_atom": 175}, {"atoms": "Si2–H13", "group": "H", "length_ang": 1.5, "bond_order": 0.9, "charge": -0.17, "angle_from_the_leaving_atom": 94}]}, {"point": "saddle 2", "what": "Between the two ends of its descents, H4–O6 forms, Si2–H4 breaks, O5–O6 breaks and H21 moves from O8 to O5.", "unstable_mode_per_cm": "662i", "that_mode_mostly_changes": ["H4–O6", "O5–O6"], "free_energy_at_25_C_kJ_per_mol": {"ωB97M-V": 98.9, "PBE0-D3(BJ)": 82.1, "r²SCAN-D4": 50.6, "LC-ωPBE-D3(BJ)": 123.2, "CCSD(T)": 85.2, "ωB97M-V in C-PCM": 91.5}, "energy_without_thermal_terms_by_ωB97M-V_kJ_per_mol": 35.0, "centre": "Si2", "centre's_charge": 0.51, "centre's_neighbours": [{"atoms": "Si2–H4", "group": "H, which leaves", "length_ang": 1.627, "bond_order": 0.5, "charge": -0.17}, {"atoms": "Si2–Si1", "group": "SiH₃", "length_ang": 2.365, "bond_order": 0.93, "charge": 0.33, "angle_from_the_leaving_atom": 91}, {"atoms": "Si2–Si3", "group": "SiH₃", "length_ang": 2.353, "bond_order": 0.95, "charge": 0.33, "angle_from_the_leaving_atom": 96}, {"atoms": "Si2–O6", "group": "O(O)", "length_ang": 1.751, "bond_order": 0.56, "charge": -0.57, "hydrogen_bonds_accepted": 1, "angle_from_the_leaving_atom": 61}, {"atoms": "Si2–H13", "group": "H", "length_ang": 1.517, "bond_order": 0.8, "charge": -0.22, "angle_from_the_leaving_atom": 156}], "other_changing_bonds": [{"atoms": "H4–O6", "length_ang": 1.717, "bond_order": 0.23}, {"atoms": "O5–O6", "length_ang": 1.704, "bond_order": 0.71}]}, {"point": "the products' complex", "molecules": "Si₃H₇O⁻ + 4 H₂O", "free_energy_at_25_C_kJ_per_mol": {"ωB97M-V": -397.9, "PBE0-D3(BJ)": -396.1, "r²SCAN-D4": -399.4, "LC-ωPBE-D3(BJ)": -396.1, "CCSD(T)": -409.1, "ωB97M-V in C-PCM": -401.6}, "energy_without_thermal_terms_by_ωB97M-V_kJ_per_mol": -464.1, "centre": "Si2", "centre's_charge": 0.73, "centre's_neighbours": [{"atoms": "Si2–H4", "group": "H(O), which leaves", "length_ang": 4.686, "bond_order": 0, "charge": 0.38}, {"atoms": "Si2–Si1", "group": "SiH₃", "length_ang": 2.361, "bond_order": 0.94, "charge": 0.31}, {"atoms": "Si2–Si3", "group": "SiH₃", "length_ang": 2.362, "bond_order": 0.94, "charge": 0.31}, {"atoms": "Si2–O5", "group": "O", "length_ang": 1.618, "bond_order": 0.89, "charge": -1.02, "hydrogen_bonds_accepted": 3}, {"atoms": "Si2–H13", "group": "H", "length_ang": 1.502, "bond_order": 0.87, "charge": -0.19}], "imaginary_modes_counted_as_real_per_cm": ["8i", "2i"]}], "barrier": {"at_25_C_kJ_per_mol": {"ωB97M-V": 98.9, "PBE0-D3(BJ)": 82.1, "r²SCAN-D4": 50.6, "LC-ωPBE-D3(BJ)": 123.2, "CCSD(T)": 85.2, "ωB97M-V in C-PCM": 91.5}, "range_over_the_methods_kJ_per_mol": 72.6, "that_range_as_percent_of_ωB97M-V's_barrier": 73, "by_ωB97M-V_it_runs": "from the separate reactants to saddle 2", "its_parts_by_ωB97M-V_kJ_per_mol": {"energy_in_a_vacuum": -31.6, "the_continuum": 66.5, "zero_point_energy": 6.2, "thermal_enthalpy": -2.9, "minus_T_times_entropy": 60.5}, "the_same_rise_by_the_structures'_B3LYP-D4_kJ_per_mol": 96.4}, "rates": [{"celsius": 25, "barrier_by_ωB97M-V_kJ_per_mol": 98.9, "log10_of_the_rate_per_second_with_1_mol_per_L_of_etchant": {"ωB97M-V": -4.5, "PBE0-D3(BJ)": -1.6, "r²SCAN-D4": 3.9, "LC-ωPBE-D3(BJ)": -8.8, "CCSD(T)": -2.1, "ωB97M-V in C-PCM": -3.2}, "log10_of_the_dilute_rate_constant_from_the_separate_reactants_by_ωB97M-V_L_per_mol_s": -4.5}, {"celsius": 80, "barrier_by_ωB97M-V_kJ_per_mol": 109.7, "log10_of_the_rate_per_second_with_1_mol_per_L_of_etchant": {"ωB97M-V": -3.4, "PBE0-D3(BJ)": -0.9, "r²SCAN-D4": 3.8, "LC-ωPBE-D3(BJ)": -7.0, "CCSD(T)": -1.3, "ωB97M-V in C-PCM": -2.3}}], "net_reaction": {"about": "That bond's reaction with the neutral reagent, between separate molecules in the continuum with no explicit water, each at 1 mol/L but for water, which is pure. The path's own products may differ from these, as by taking up water. Against eight measured equilibria, ωB97M-V's net reactions are 28 kJ/mol (109%) too favourable for the four in which HF replaces a borate's OH, and 6 (47%) off on average for the rest.", "smiles": "OO + [SiH3][SiH2][SiH3] >> O + O[SiH]([SiH3])[SiH3]", "free_energy_at_25_C_kJ_per_mol": {"ωB97M-V": -398.8, "PBE0-D3(BJ)": -393.0, "r²SCAN-D4": -395.1, "LC-ωPBE-D3(BJ)": -399.4, "CCSD(T)": -409.6, "ωB97M-V in C-PCM": -396.2}, "energy_without_thermal_terms_by_ωB97M-V_kJ_per_mol": -415.7}, "starts_in_the_search": 7770, "series": ["Si–H, with H or SiH₃ on the centre, in which what changes is the number of SiH₃ groups on the centre", "MH–H with two M′H₃ groups, in which what changes is the elements M and M′", "SiH(SiH₃)₂–H with each etchant"], "structures_ang": {"the separate cluster": ["Si 0.111 -1.782 0.814", "Si -0.860 0.305 0.353", "Si 0.521 1.559 -1.073", "H 0.327 -2.533 -0.451", "H 1.427 -1.596 1.481", "H -0.759 -2.597 1.703", "H -2.189 0.105 -0.289", "H -1.071 1.049 1.626", "H -0.070 2.893 -1.359", "H 0.709 0.839 -2.360", "H 1.854 1.757 -0.445"], "the reactants' complex": ["Si 1.554 0.810 -2.085", "Si -0.707 0.982 -1.505", "Si -0.985 2.442 0.300", "H -1.471 1.509 -2.682", "O 0.547 -0.166 0.731", "O 1.658 0.286 1.567", "O 1.132 -2.566 -0.056", "O -1.334 -0.940 2.326", "O -1.432 -3.299 0.814", "H 1.984 -0.609 -2.201", "H 1.830 1.455 -3.401", "H 2.419 1.486 -1.084", "H -1.295 -0.351 -1.216", "H -1.582 3.740 -0.130", "H -1.887 1.877 1.339", "H 0.320 2.770 0.934", "H 1.707 1.234 1.357", "H 0.952 -1.603 0.225", "H 1.319 -2.522 -1.005", "H -2.051 -0.294 2.256", "H -0.594 -0.583 1.718", "H -1.539 -2.501 1.381", "H -0.543 -3.159 0.417"], "saddle 1": ["Si 0.302 2.316 -0.383", "Si -1.685 1.100 -0.093", "Si -2.034 0.253 2.066", "H -2.618 2.317 -0.031", "O -0.327 -0.604 -0.353", "O -1.055 -1.822 -0.674", "O 3.401 -1.288 -0.559", "O 1.457 -1.312 1.483", "O 1.384 -0.539 -2.381", "H 0.247 3.539 0.470", "H 0.455 2.784 -1.791", "H 1.549 1.589 -0.023", "H -2.361 0.405 -1.233", "H -3.279 0.775 2.700", "H -2.112 -1.232 2.116", "H -0.908 0.661 2.955", "H -1.793 -1.487 -1.218", "H 2.785 -1.041 -1.284", "H 2.807 -1.345 0.222", "H 0.740 -1.066 0.826", "H 1.218 -2.195 1.799", "H 1.120 -1.258 -2.973", "H 0.707 -0.550 -1.639"], "intermediate 1": ["Si -2.008 0.256 -1.169", "Si -0.138 1.641 -0.796", "Si 1.799 1.230 -2.052", "H -0.663 2.651 -1.867", "O 0.361 0.333 0.614", "O 1.525 0.760 1.377", "O 0.935 -2.184 -0.160", "O -1.374 -0.412 2.532", "O -0.731 -3.099 1.925", "H -2.117 0.017 -2.638", "H -2.045 -1.078 -0.508", "H -3.259 0.966 -0.769", "H -0.062 2.667 0.295", "H 2.746 0.213 -1.514", "H 1.407 0.771 -3.418", "H 2.588 2.483 -2.255", "H 1.251 1.635 1.711", "H 0.776 -1.236 0.099", "H 1.884 -2.324 -0.032", "H -0.740 -0.084 1.836", "H -1.008 -0.101 3.373", "H -1.013 -2.209 2.230", "H -0.114 -2.894 1.188"], "saddle 2": ["Si 1.274 -1.466 -2.986", "Si 0.332 -0.610 -0.993", "Si 1.000 1.646 -0.927", "H 1.576 -1.185 -0.115", "O -1.623 -1.583 1.017", "O -0.002 -1.449 0.507", "O 0.860 -0.210 2.815", "O -2.710 0.875 0.946", "O -1.089 1.801 3.036", "H 0.681 -0.870 -4.222", "H 2.748 -1.239 -3.053", "H 1.078 -2.943 -3.104", "H -1.118 -0.500 -1.427", "H 0.405 2.440 -2.042", "H 0.594 2.322 0.339", "H 2.482 1.790 -1.028", "H -1.943 -2.215 0.351", "H 0.594 -0.669 1.982", "H 1.742 0.145 2.627", "H -2.502 1.282 0.092", "H -2.325 -0.042 0.895", "H -0.370 1.131 2.993", "H -1.683 1.549 2.294"], "the products' complex": ["Si -0.009 -2.764 1.316", "Si 0.791 -1.279 -0.336", "Si 2.990 -0.671 0.274", "H -1.056 2.972 0.352", "O -0.172 0.008 -0.522", "O -2.003 3.043 0.605", "O -2.413 0.262 0.822", "O -1.328 0.700 -2.805", "O 0.671 2.451 -0.067", "H -1.371 -3.283 0.999", "H -0.093 -2.102 2.649", "H 0.890 -3.945 1.466", "H 0.925 -2.092 -1.592", "H 3.620 0.241 -0.725", "H 3.869 -1.869 0.396", "H 3.020 0.033 1.587", "H -2.272 2.102 0.701", "H -1.564 0.113 0.300", "H -3.115 -0.115 0.271", "H -0.882 0.423 -1.952", "H -1.862 1.468 -2.559", "H 0.394 1.502 -0.260", "H 0.972 2.802 -0.919"]}, "run_times": ["search by a learned potential (OrbMol-v2) plus a model of solvation, 4 runs (11 to 23 atoms): 17 to 1,113 s each on 16 vCPUs (AMD EPYC).", "convergence of saddles, with the descents to their ends, by B3LYP-D4 in C-PCM water, in PySCF, 2 runs (23 atoms): 429 to 514 s each on 8 vCPUs (AMD EPYC).", "relaxation of the lowest candidates by B3LYP-D4 in C-PCM water, in PySCF, 3 runs (23 atoms): 249 to 388 s each on 8 vCPUs (AMD EPYC, Intel Xeon).", "vibrations by B3LYP-D4 in C-PCM water, in PySCF, 5 runs (23 atoms): 381 to 543 s each on 16 vCPUs (AMD EPYC).", "relaxation of the lowest candidates by B3LYP-D4 in C-PCM water, in PySCF, 5 runs (3 to 12 atoms): 17 to 139 s each on 4 vCPUs (AMD EPYC).", "vibrations by B3LYP-D4 in C-PCM water, in PySCF, 5 runs (3 to 12 atoms): 7 to 205 s each on 4 vCPUs (AMD EPYC).", "search by a learned potential (OrbMol-v2) plus a model of solvation, 2 runs (3 to 4 atoms): 10 to 60 s each on 4 vCPUs (AMD EPYC).", "def2-TZVPD single points in PySCF, in four functionals in SMD water, and in ωB97M-V also in C-PCM and a vacuum, 10 runs (3 to 23 atoms): 18 to 682 s each on 4 vCPUs (AMD EPYC, Intel Xeon)."]}